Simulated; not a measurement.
{"material": "amorphous Ga₂₈Se₇₂", "family": "selector and phase-change alloys", "design": {"base": "Se", "second": "Ga", "second_percent": 28, "third": null, "third_percent": 0, "fourth": null, "fourth_percent": 0}, "nominal_atomic_percent": {"Ga": 28.0, "Se": 72.0}, "method": "One cell of this glass. A learned potential (a NEP) made a melt of about 100 atoms at 1400 K. The DFT code then cooled it on r²SCAN+rVV10's own forces, from 1200 to 300 K at 14 K/ps under 0.3 GPa, at Γ, with large-core PAW datasets, a cutoff of 300 eV, a smearing of 0.15 eV, steps of 10 fs and a loose convergence of the electrons. It then relaxed the atoms and the volume at 0 K, with its usual datasets. One cell's values scatter about the glass's. The load was chosen to bring six trial glasses near their measured densities when a learned potential cooled them. So fast a quench leaves more disorder than a real glass has, and the composition may really crystallise or unmix. The DFT code calculated the cells in r²SCAN+rVV10 at Γ, without spin. A cell counts as relaxed if no force is over 0.15 eV/Å. A learned potential proposes how the ions follow a strain or a field, and directions in which it slides are pinned. That can leave one cell's modulus a fifth too high. The moduli are Voigt's averages, an upper bound. Neighbours are counted within 0.4 Å of the sum of their covalent radii but not across four-membered rings, and their means are over the atoms. The mean bond length averages each kind of bond's median. The formation energy is from the elements' crystals, in the same build and at the same cutoff but on their own k-meshes, with no correction. The electrons' responses are plain r²SCAN's. ε∞ and the Born charges are by perturbation theory, on a shifted 2×2×2 mesh. The spectrum is the DFT code's, of independent electrons on a 2×2×2 mesh, with the empty bands raised by HSE06's shift. Tauc's line is fitted where α is 100,000 to 400,000 per cm. The index is at 1550 nm, from that spectrum alone. The index leaves out the defects' absorption, below the Tauc gap or under 0.25 eV in r²SCAN. From that cut up to the foot of the range of Tauc's fit, or to 0.2 eV above the cut if that is higher, ε₂ is capped by a curve of Tauc's form, (1 − cut/E)², which is scaled to meet the spectrum there, so that ε₂ falls to zero with no step. That shape is a choice. The cut, and the share of ε₂ that the cap keeps, are the whole glass's. A nearly gapless cell's index can be a fifth from the others'.", "check_against_measurements": "None of these values has been checked against measurements.", "atoms_in_the_cell": {"Ga": 28, "Se": 72}, "density_g_per_cm3": 4.414, "youngs_modulus_gpa": null, "mean_coordination": 2.86, "mean_bond_length_angstrom": 2.427, "formation_energy_ev_per_atom": -0.367, "static_dielectric_constant": 10.525, "refractive_index": 2.586, "tauc_gap_ev": null, "bulk_modulus_gpa": null, "shear_modulus_gpa": null, "electronic_dielectric_constant": 6.761, "hse06_gap_between_levels_at_gamma_ev": 1.82, "failures": [], "structure_relaxed_by_dft": {"cubic_cell_side_angstrom": 14.216, "positions_angstrom": {"Ga": [[12.056, 12.074, 2.265], [3.122, 10.756, 11.971], [11.334, 2.338, 6.334], [2.547, 1.834, 11.129], [4.875, 5.392, 3.212], [8.043, 4.781, 3.169], [5.554, 8.22, 5.996], [13.451, 0.336, 11.556], [10.156, 11.314, 4.886], [11.511, 2.397, 9.524], [6.228, 5.217, 6.399], [10.354, 13.772, 9.411], [12.658, 9.231, 4.238], [3.012, 7.405, 11.183], [0.788, 12.299, 0.373], [6.551, 5.17, 0.434], [7.532, 12.129, 10.928], [8.479, 6.631, 11.732], [3.754, 2.33, 0.949], [3.886, 13.597, 2.519], [8.703, 2.815, 8.117], [10.189, 4.719, 0.369], [0.599, 8.616, 13.387], [12.02, 4.272, 3.182], [6.473, 8.487, 9.71], [5.11, 1.989, 8.425], [8.028, 14.17, 4.847], [6.437, 12.235, 14.105]], "Se": [[11.862, 12.881, 11.014], [1.158, 4.528, 13.427], [12.968, 2.671, 4.714], [13.854, 10.993, 5.436], [9.448, 14.214, 2.901], [6.691, 10.061, 0.854], [2.668, 10.286, 9.632], [4.266, 11.33, 8.309], [3.134, 11.95, 0.977], [2.799, 10.252, 4.54], [4.198, 4.695, 1.022], [4.684, 6.876, 9.582], [10.35, 9.565, 6.741], [8.292, 13.073, 12.937], [3.968, 6.423, 6.631], [8.599, 7.428, 9.543], [0.72, 10.951, 12.593], [13.802, 10.048, 7.605], [4.236, 12.756, 12.893], [9.924, 6.969, 1.252], [6.162, 0.024, 7.548], [11.687, 7.836, 5.942], [2.052, 13.535, 5.47], [9.566, 8.199, 13.389], [6.211, 13.965, 1.705], [10.781, 4.172, 7.992], [11.797, 10.784, 8.428], [2.551, 3.99, 10.074], [2.956, 2.386, 7.455], [1.836, 2.256, 13.527], [4.019, 8.694, 13.05], [7.625, 7.077, 5.984], [4.118, 12.433, 4.764], [14.095, 7.924, 2.734], [11.551, 13.063, 0.176], [11.645, 8.222, 12.216], [5.052, 1.538, 10.885], [4.693, 9.019, 3.79], [3.018, 6.166, 4.421], [5.171, 13.354, 10.533], [8.954, 2.027, 5.853], [8.166, 3.461, 1.101], [5.656, 1.279, 14.183], [8.001, 11.927, 5.588], [2.865, 1.451, 2.92], [10.073, 4.795, 12.101], [6.396, 10.07, 11.48], [6.554, 10.553, 3.149], [0.098, 11.497, 2.473], [6.729, 6.733, 2.339], [2.214, 0.118, 7.608], [1.442, 14.035, 10.708], [3.121, 5.008, 12.163], [6.174, 3.747, 4.454], [6.589, 3.993, 8.483], [12.157, 5.881, 11.747], [10.742, 10.074, 2.889], [6.407, 5.762, 12.405], [2.485, 8.13, 0.54], [12.065, 0.594, 7.902], [9.197, 1.615, 10.166], [13.595, 0.074, 14.158], [6.08, 9.896, 7.656], [13.798, 5.82, 3.857], [11.287, 13.457, 4.241], [0.659, 7.68, 11.148], [12.914, 8.102, 0.504], [8.756, 12.092, 8.924], [10.105, 5.57, 3.911], [13.004, 2.677, 11.281], [5.665, 0.561, 5.283], [12.106, 3.516, 0.942]]}}, "notes_on_the_results": {"why_null": "Values of tauc_gap_ev that aren't known to be sound are left out. Values of youngs_modulus_gpa, bulk_modulus_gpa and shear_modulus_gpa that aren't known to be sound are left out."}, "run_times": ["melt and quench on a learned NEP in LAMMPS, and an anneal on PET-MAD-S 1.6, of which only 4 hot melts are used here, 6 runs (100 atoms): 808 to 956 s each on 4 vCPUs (AMD EPYC, Intel Xeon).", "r²SCAN+rVV10 dynamics in the DFT code, for one of a quench's four stages, 16 runs (100 atoms): 177 to 235 s each on one H100.", "r²SCAN+rVV10 relaxation, 4 runs (100 atoms): 364 to 425 s each on 8 vCPUs (Intel Xeon).", "r²SCAN optical spectrum and HSE06 levels in the DFT code, 4 runs (100 atoms): 97 to 130 s each on 16 vCPUs (AMD EPYC).", "r²SCAN+rVV10 elastic constants in the DFT code, with the ions' moves proposed by the learned potential PET-MAD-S 1.6, 4 runs (100 atoms): 171 to 359 s each on 16 vCPUs (AMD EPYC, Intel Xeon).", "r²SCAN response to a field in the DFT code, 3 runs (100 atoms): 21 to 30 s each on one H100.", "r²SCAN+rVV10 force constants in the DFT code, along moves proposed by the learned potential PET-MAD-S 1.6, 3 runs (100 atoms): 134 to 177 s each on 16 vCPUs (AMD EPYC)."]}